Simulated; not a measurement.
{"formula": "Rh2IrGa4", "space_group": "Cmmm", "property": "electric field gradients and quadrupole couplings", "method": {"name": "r²SCAN", "program": "dft", "known_error": "These runs use's own PAW data, which differ from the ground state's."}, "notes": ["The gradients are for atoms at rest. Vzz is the tensor's principal value of largest size. A coupling is the size of eQVzz/h, for the isotope's tabulated quadrupole moment Q (Stone, IAEA, INDC(NDS)-0833, 2021). A site's number counts its element's sites in the structure's order.", "Spin–orbit coupling is left out, which can move the gradients at and beside Ir. In our tests it moved some heavy elements' by next to nothing, and Bi's in Bi₂Se₃ by over half."], "caution": "Some of these results are doubtful; see the notes after them.", "values": {"sites": {"Rh": {"Vzz_1e21_V_per_m2": 0.43, "asymmetry": 0.49}, "Ir": {"Vzz_1e21_V_per_m2": 12.6, "asymmetry": 0.02, "Vzz_axis": "along a", "isotope": "191Ir", "quadrupole_coupling_size_MHz": 249, "highest_NQR_line_MHz": 124}, "Ga1": {"Vzz_1e21_V_per_m2": 11.1, "asymmetry": 0.12, "isotope": "69Ga", "quadrupole_coupling_size_MHz": 45.7, "highest_NQR_line_MHz": 22.9}, "Ga2": {"Vzz_1e21_V_per_m2": 6.22, "asymmetry": 0.54, "isotope": "69Ga", "quadrupole_coupling_size_MHz": 25.7, "highest_NQR_line_MHz": 13.5}}}, "structure": {"cell": {"a": 5.778, "b": 8.548, "c": 4.234}, "sites": [["Rh", "4i", 0, 0.2616, 0], ["Ir", "2c", 0.5, 0, 0.5], ["Ga", "4f", 0.25, 0.25, 0.5], ["Ga", "4g", 0.226, 0, 0]], "relaxed_in": "r²SCAN", "starting_structure": "a calculated one from the Alexandria database"}, "ground_state": {"method": "r²SCAN", "program": "dft", "energy_above_hull_meV_per_atom": 55, "magnetic_order": "none"}, "notes_on_the_results": {"notes": ["By Löwdin's projections in the DFT code, Ir's d orbitals hold 8.20 electrons, and dxy + dx²−y² − (dxz + dyz)/2 − dz² is −0.08, with z along the axis of Vzz. These counts move charge from anions to cations, so they compare only between sites with like neighbours, and to about 0.03 electron. A positive imbalance makes Vzz more positive, but uneven p orbitals, which aren't counted, often outweigh it.", "The gradient at Ir is less sure than the known error says.", "At Rh, Ga1 and Ga2, a coarser mesh of k-points may change the gradient by up to a quarter, or by 0.04 × 10²¹ V/m² where it is small."]}, "run_times": {"this_property": ["r²SCAN single point with electric field gradients (7 atoms, 3,920 k-points): 1.7 min on 4 vCPUs (Intel Xeon).", "r²SCAN single point with electric field gradients on a coarser k-mesh as a check (7 atoms, 1,936 k-points): 76 s on 4 vCPUs (Intel Xeon).", "r²SCAN single point (7 atoms, 768 k-points): 24 s on 4 vCPUs (AMD EPYC).", "Together these used 14 vCPU-minutes."]}}